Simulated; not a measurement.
{"formula": "Tl2InVF6", "space_group": "P-1", "property": "Bader charges", "method": {"name": "r²SCAN+U (U = 1 eV on V), with Bader's analysis of the density", "program": "our DFT code", "known_error": "In our tests on over 100 crystals, our DFT code's and VASP's mean charges of an element differed by 0.01 e in the median, and by about 0.3 e at most, in perchlorates, where our DFT code's match a calculation with all the electrons."}, "notes": ["A Bader charge is not an oxidation state: in a salt it's usually smaller, and in an alloy it also counts how the atoms share the space.", "Our own script averages the atoms' charges, and gives any maximum of the density on a bond between two like atoms of a non-metal or metalloid to those atoms.", "The values leave out spin–orbit coupling.", "The remaining notes are on the crystal's structure and ground state.", "In our tests on five chlorides and bromides, the gap in r²SCAN with a U was up to 1.5 eV too narrow. We have tested no fluoride, whose gap may be several eV too narrow.", "r²SCAN+U can choose the wrong magnetic order, or give one to a crystal that really has none."], "caution": "The crystal's structure or ground state is in some doubt; see the notes after the results.", "structure": {"cell": {"a": 6.025, "b": 6.056, "c": 6.508, "alpha": 64.27, "beta": 63.91, "gamma": 60.8}, "sites": [["Tl", "2i", 0.2483, 0.249, 0.269], ["In", "1a", 0, 0, 0], ["V", "1h", 0.5, 0.5, 0.5], ["F", "2i", 0.2284, 0.3325, 0.6502], ["F", "2i", 0.2487, 0.7911, 0.6341], ["F", "2i", 0.3722, 0.6815, 0.2247]], "relaxed_in": "r²SCAN+U (U = 1 eV on V)", "starting_structure": "a calculated one from the Alexandria database"}, "values": {"mean_charges_e": {"Tl": 0.86, "In": 0.98, "V": 2.1, "F": -0.8}, "mean_basin_volumes_Å3": {"Tl": 29.0, "In": 25.5, "V": 7.8, "F": 14.6}}, "ground_state": {"method": "r²SCAN+U", "program": "our DFT code", "energy_above_hull_meV_per_atom": 46, "magnetic_order": "ferromagnetic", "kind_of_order_is_decided_in_this_method": false}, "notes_on_the_results": {"notes": ["The remaining notes are on the crystal's structure and ground state.", "The magnetic order is undecided, since the lowest states are too close to rank with confidence.", "The gap depends on the order: in r²SCAN+U and on the same k-points, another state, with opposed spins and no net moment, has a gap that is 0.06 eV wider."]}, "run_times": {"this_property": ["Our DFT code, r²SCAN+U single point with Bader charges (10 atoms, 6×6×6 k-mesh, spin-polarised): 61 s on 16 vCPUs (Intel Xeon)."]}}